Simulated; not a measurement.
{"formula": "Mn2Fe3Al3", "space_group": "Immm", "property": "magnetocrystalline anisotropy and orbital moments", "method": {"name": "r²SCAN with spin–orbit coupling, in the projected form, by second variation, summed by tetrahedra, without the spins' canting", "program": "dft", "known_error": "On 20 ferromagnetic metals in our tests, given their measured structures and orders, it had the measured easy direction for 16 and the anisotropy constant within a factor of two for 10, but another order can reverse its sign. r²SCAN has no unique form for spins that can tilt. On 60 random magnets with small cells, in the DFT code but with smearing, older PAW data and coarser k-meshes, the spin–orbit part in its multicollinear form, which we trust less, differed from the projected form's by a median of 21%, and had the other sign for 6."}, "notes": ["These values belong to the calculated collinear order, which may well not be the real one, and another order would have others.", "The anisotropy is for 0 K, and includes the dipolar energy. We haven't tested the orbital moments against measurements.", "The remaining notes are on the crystal's structure and ground state.", "r²SCAN puts the magnetic metals Cr, Fe and Co too low in energy beside many of their compounds, so one that has been made can seem unstable, most of all where that element is among its competing phases.", "r²SCAN can give a metal moments that are too large, or that the real one lacks, and can choose the wrong order."], "caution": "The crystal's structure or ground state is in some doubt; see the notes after the results.", "structure": {"cell": {"a": 3.842, "b": 3.604, "c": 15.184}, "sites": [["Mn", "4i", 0, 0, 0.246], ["Fe", "2a", 0, 0, 0], ["Fe", "4j", 0.5, 0, 0.3819], ["Al", "2c", 0.5, 0.5, 0], ["Al", "4j", 0.5, 0, 0.1281]], "relaxed_in": "r²SCAN", "starting_structure": "a calculated one from the Alexandria database"}, "values": {"anisotropy_constant_MJ_per_m3": 0.089, "anisotropy_energy_meV_per_magnetic_atom": 0.012, "easy_axis": "[1 0 0.39]", "hard_axis": "[1 0 −0.16]", "direction_is_clear_of_the_k_point_error": true, "orbital_moments_μB": {"spins along [1 0 0.39]": {"Mn": 0.01, "Fe1": 0.052, "Fe2": 0.049}, "spins along b": {"Mn": 0.01, "Fe1": 0.052, "Fe2": 0.049}}}, "ground_state": {"method": "r²SCAN", "program": "dft", "energy_above_hull_meV_per_atom": 63, "magnetic_order": "antiferromagnetic"}, "notes_on_the_results": {"notes": ["In the calculated order, spins are parallel out to 2.54 Å, and opposed in half of the Mn–Mn pairs at 2.64 Å and in none of the Fe2–Mn pairs at 2.65 Å. An element's sites are numbered as they come in the structure. The real crystal's pattern can be another.", "Spin–orbit coupling is added to the collinear state by second variation. In r²SCAN the spin moments within atomic spheres are Mn ±3.38, Fe1 ±2.57, Fe2 ±2.54 μB. The magnetic atoms are taken to be those of Mn, Fe1 and Fe2.", "The easiest direction is [1 0 0.39]. Spins along b cost 0.0117 meV per magnetic atom more, and along [1 0 −0.16], the hardest, 0.1219. The barrier between the first two is K = 0.089 MJ/m³, to within about 0.008 from the k-points and how they are summed. The order has less symmetry than the crystal, and this is for the domain whose spins are reversed by the shortest step along [1 1 −1] and kept by that along [111].", "In meV per magnetic atom, the energy along b less that along [1 0 0.39] is made of +0.0150 from spin–orbit coupling in second variation with smearing, +0.0020 from removing the smearing and −0.0053 from the dipolar fields between the atoms (without a sample's shape). Half the change in each element's spin–orbit energy is Mn −0.0140, Fe +0.0256, Al +0.0026. That splits what two elements cause together equally between them, and would add up to the first part if second order were exact.", "Orbital moments are means over a site's atoms, projected on orthogonalised (Löwdin) atomic orbitals, in second variation, and positive where parallel to the atom's spin.", "The dipolar part is summed over the spin density of the run without spin–orbit coupling. It leaves out each atom's field on itself, taking an atom to be all the points that lie nearest to it. With touching spheres as the atoms, it would be −0.0056 meV per magnetic atom, in place of −0.0053.", "In its projected form, r²SCAN sees the spin density only along the direction that is being tested, so a tilt of the spins away from that direction has no exchange field. Symmetry lets the spins cant when they lie along some of these directions. The projected form leaves out the energy of that canting, which can exceed the whole anisotropy, and reverse its sign.", "The finest k-mesh has 1,600 points. The directions' energies are summed on it by tetrahedra, which have no smearing but converge more slowly with the k-mesh. The density, the spin and orbital moments and the elements' shares have a Gaussian smearing of 0.1 eV. The PAW data and the cutoff, of 561 eV, are the defaults of the DFT code.", "The remaining notes are on the crystal's structure and ground state.", "The crystal's relaxation moved far from the starting structure.", "In its magnetic order, a distortion strains the crystal by up to 0.4% and shifts atoms by up to 0.04 Å, which is averaged out in the structure that is given."]}, "run_times": {"this_property": ["r²SCAN single point (16 atoms, 200 k-points, spin-polarised): 30 s on 8 vCPUs (Intel Xeon).", "NumPy and SciPy, dipolar sum over the spin density: 7 s on 8 vCPUs (Intel Xeon).", "r²SCAN single point with force-theorem magnetic anisotropy, continued from the converged state (16 atoms, 200 k-points, 1,600-point k-mesh for the non-self-consistent bands, spin-polarised): 6.2 min on 8 vCPUs (Intel Xeon).", "Together these used 54 vCPU-minutes."]}}